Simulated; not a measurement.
{"formula": "Ba6MgAu2", "space_group": "Immm", "property": "magnetic ground state among collinear orders", "method": {"name": "r²SCAN", "program": "dft", "known_error": "On metals with no moment on V to Ni or in an f shell in our tests, it told rightly whether a magnet has a net moment or is an antiferromagnet in 4 of 7, gave moments to 7 of 18 that have no magnetic order, and made weak magnets' moments several times too large. Its competing phases and elements may have used any of our builds. Put on one zero, their energies agreed within 0.13 meV per atom in nine of ten, but about one magnetic run in fifty ended in another state."}, "notes": ["The moments are spins alone, and a site's is that within a sphere whose radius is about 0.4 of its atom's shortest bond.", "A label such as Ba1 counts that element's sites, in the structure's order.", "The values with spin–orbit coupling rest on a further run, with no atom moved and the spins started along c. All the others leave it out.", "r²SCAN can give a metal moments that are too large, or that the real one lacks, and can choose the wrong order."], "caution": "Some of these results are doubtful; see the notes after them.", "values": {"magnetic_order": "ferromagnetic", "kind_of_order_is_decided_in_this_method": true, "net_moment_μB_per_formula_unit": 0.44, "magnetisation_T": 0.013, "site_moments_μB": {"Ba1": 0.05, "Mg2": 0.17, "Au1": -0.04}, "spin_polarisation_at_fermi_level_percent": -17, "with_spin_orbit": {"sizes_of_spin_moments_μB": {"Mg": {"from": 0.01, "to": 0.21}}, "net_spin_moment_μB_per_formula_unit": 0.62}, "without_it_on_the_same_k_points": {"sizes_of_spin_moments_μB": {"Mg": {"from": 0.0, "to": 0.2}}, "net_spin_moment_μB_per_formula_unit": 0.55}, "list_of_orders": [{"order": "parallel spins", "energy_meV_per_magnetic_atom": 0}, {"order": "parallel spins on Mg2 with the smaller Mg2 opposed (0.2 μB on only half of the Mg)", "energy_meV_per_magnetic_atom": 41}, {"order": "no moments", "energy_meV_per_magnetic_atom": 250}]}, "structure": {"cell": {"a": 11.013, "b": 11.697, "c": 12.312}, "sites": [["Ba", "8l", 0, 0.1888, 0.2385], ["Ba", "8m", 0.3179, 0, 0.3372], ["Ba", "8n", 0.2886, 0.1735, 0], ["Mg", "2a", 0, 0, 0], ["Mg", "2c", 0.5, 0.5, 0], ["Au", "4g", 0, 0.3203, 0], ["Au", "4j", 0.5, 0, 0.1239]], "relaxed_in": "r²SCAN", "starting_structure": "a calculated one from the Alexandria database"}, "ground_state": {"method": "r²SCAN", "program": "dft", "energy_above_hull_meV_per_atom": 22}, "notes_on_the_results": {"notes": ["By their coarse meshes of k-points, the list's energies can be several meV off.", "The polarisation is averaged over about 0.1 eV, and is negative since it favours the minority spin.", "This is the lowest state found from four collinear starts. The list's distances and energies, per magnetic atom, are from rougher runs with fewer k-points, on the structure relaxed from parallel spins. With the two compared states relaxed and with the full k-points, the best other state lies 217 meV per magnetic atom higher. Most of the moment lies outside the spheres of the atoms that count as magnetic, so these energies aren't couplings between those atoms' spins. The atoms that count as magnetic here are half of the Mg."]}}